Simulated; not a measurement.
{"formula": "BaCoNiAs2", "space_group": "I-4m2", "property": "altermagnetism and spin splitting", "method": {"name": "r²SCAN", "program": "dft", "known_error": "Its classing of a given order agreed with a second analysis for all 137 antiferromagnets in our tests, so it is as sure as the calculated order and structure."}, "notes": ["In the calculated order, spins are opposed in all of the Co–Co pairs at 3.98 Å and in none at 5.63 Å. The real crystal's pattern can be another.", "The remaining notes are on the crystal's structure and ground state.", "r²SCAN can give a metal moments that are too large, or that the real one lacks, and can choose the wrong order."], "structure": {"cell": {"a": 3.979, "c": 12.597}, "sites": [["Ba", "2a", 0, 0, 0], ["Co", "2c", 0, 0.5, 0.25], ["Ni", "2d", 0, 0.5, 0.75], ["As", "4e", 0, 0, 0.3488]], "relaxed_in": "r²SCAN", "starting_structure": "a calculated one from the Open Quantum Materials Database"}, "values": {"is_altermagnet": false, "largest_spin_moment_within_a_sphere_μB": 1.58}, "ground_state": {"method": "r²SCAN", "program": "dft", "energy_above_hull_meV_per_atom": 0, "magnetic_order": "antiferromagnetic"}, "notes_on_the_results": {"notes": ["It isn't an altermagnet, since a translation takes one spin's atoms to the other's, which makes the two spins' bands the same at every k-point. None of the orders that were searched is one."]}}